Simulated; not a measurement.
{"material": "amorphous Ge₂₀Si₁₆Sb₇Se₅₇", "family": "infrared chalcogenide glasses", "design": {"base": "Se", "second": "Sb", "second_percent": 7, "third": "Si", "third_percent": 16, "fourth": "Ge", "fourth_percent": 20}, "nominal_atomic_percent": {"Ge": 20.0, "Sb": 7.0, "Se": 57.0, "Si": 16.0}, "method": "One cell of this glass, which learned potentials quenched from the melt and DFT then relaxed. One cell's values scatter about the glass's. The melts were cooled under a load, which was chosen to bring six trial glasses near their measured densities. So fast a quench leaves more disorder than a real glass has, and the composition may really crystallise or unmix. VASP then calculated the cells in r²SCAN+rVV10 at one k-point, without spin. A cell counts as relaxed if no force is over 0.15 eV/Å. A learned potential proposes how the ions follow a strain or a field, and directions in which it slides are pinned. That can leave one cell's modulus a fifth too high. The moduli are Voigt's averages, an upper bound. Neighbours are counted within 0.4 Å of the sum of their covalent radii but not across four-membered rings, and their means are over the atoms. The mean bond length averages each kind of bond's median. The formation energy is from the elements' crystals and molecules, whose runs had their own cutoff and k-meshes, with no correction. The electrons' responses are plain r²SCAN's. The spectrum is of independent electrons on a finer mesh, with the empty bands raised by HSE06's shift. Tauc's line is fitted where α is 100,000 to 400,000 per cm. The index is at 1550 nm, from that spectrum alone. The index leaves out the defects' absorption, below the Tauc gap or under 0.25 eV in r²SCAN. A nearly gapless cell's index can be a fifth from the others'.", "check_against_measurements": {"summary": "Against measurements on chalcogenide films and glasses, this method's mean error, and its root-mean-square error in a change, were: density 3% low and 4% (32 cases, and 1 with no value); Young's modulus 14% low and 20% (32 cases); index 7% high and 11% (18 cases); dielectric constant κ 4% high and 24% (8 cases, and 2 with no value); Tauc gap 22% low and 29% (27 cases). Over amorphous materials of all sorts, they were 1% high and 2% for 50 bond lengths, and 1% high and 13% for 53 coordination numbers. Between like materials the Tauc gap did no better than predicting no change. There were too few cases to judge dielectric constant κ. No formation energy or thermal conductivity was compared.", "properties": {"density": {"bar": "met", "least_change_taken_as_resolved": "10%"}, "Young's modulus": {"bar": "missed, with an error in a change of 20%, against a bar of 13% and 44% for predicting no change", "least_change_taken_as_resolved": "22%"}, "refractive index": {"bar": "missed, with an error in a change of 11%, against a bar of 3.5% and 22% for predicting no change", "least_change_taken_as_resolved": "13%"}, "mean bond length": {"bar": "missed, with an error in a change of 2.7% among films, against a bar of 2% and 22% for predicting no change", "least_change_taken_as_resolved": "4%"}, "mean coordination number": {"bar": "missed, with an error in a change of 13% (15% among films), against a bar of 10% and 69% for predicting no change", "least_change_taken_as_resolved": "17%"}}, "failed": {"Tauc gap, between like materials": "an error in a change of 29%, against a bar of 9% and 24% for predicting no change"}}, "atoms_in_the_cell": {"Ge": 20, "Sb": 6, "Se": 56, "Si": 16}, "density_g_per_cm3": 4.057, "youngs_modulus_gpa": 18.253, "mean_coordination": 2.796, "mean_bond_length_angstrom": 2.408, "formation_energy_ev_per_atom": -0.252, "static_dielectric_constant": 10.423, "refractive_index": 2.677, "tauc_gap_ev": 1.294, "bulk_modulus_gpa": 13.96, "shear_modulus_gpa": 7.119, "electronic_dielectric_constant": 6.762, "hse06_gap_between_levels_at_gamma_ev": 1.503, "failures": [], "structure_from_the_learned_potential": {"cubic_cell_side_angstrom": 14.215, "positions_angstrom": {"Ge": [[6.85, 13.768, 4.716], [7.015, 4.633, 9.732], [6.898, 3.14, 4.368], [10.768, 12.148, 2.752], [3.299, 5.447, 1.295], [3.457, 10.428, 6.801], [4.921, 4.086, 12.918], [3.052, 12.191, 4.953], [7.772, 11.588, 8.21], [6.857, 7.054, 5.724], [2.15, 10.197, 2.027], [5.255, 8.704, 7.734], [3.025, 13.329, 13.98], [8.342, 13.994, 12.092], [6.481, 13.554, 9.307], [4.338, 5.017, 3.687], [4.556, 7.063, 11.053], [8.023, 1.163, 10.052], [4.499, 1.32, 2.629], [13.783, 10.39, 13.202]], "Sb": [[6.664, 12.271, 13.25], [5.76, 2.508, 10.699], [5.094, 11.754, 10.826], [1.794, 7.116, 13.567], [4.467, 8.276, 13.469], [12.635, 6.258, 8.368]], "Se": [[6.582, 9.927, 9.568], [3.446, 7.856, 9.128], [9.281, 6.645, 6.124], [1.189, 9.223, 11.581], [6.836, 11.13, 5.915], [6.918, 6.683, 10.874], [10.058, 4.014, 1.933], [3.647, 6.221, 5.664], [3.493, 3.17, 0.457], [3.669, 11.151, 0.448], [2.354, 1.225, 9.305], [3.224, 5.112, 11.508], [3.689, 8.754, 3.159], [10.344, 10.652, 0.842], [4.547, 2.827, 4.914], [8.966, 1.063, 14.067], [12.002, 5.506, 13.614], [11.996, 8.837, 12.464], [1.528, 0.125, 1.306], [1.485, 9.116, 6.315], [12.194, 4.543, 4.987], [10.252, 12.526, 11.567], [11.297, 2.013, 11.176], [8.744, 2.82, 5.818], [13.76, 5.928, 10.69], [12.515, 14.116, 13.806], [12.903, 1.692, 7.369], [0.519, 6.745, 3.696], [13.451, 13.386, 10.008], [5.158, 14.21, 7.388], [0.731, 5.59, 7.426], [0.44, 8.885, 0.994], [1.89, 12.705, 12.008], [12.953, 8.824, 8.761], [12.506, 0.785, 3.997], [0.831, 2.181, 12.169], [10.49, 10.327, 4.731], [9.866, 13.758, 6.441], [1.153, 11.667, 3.536], [11.216, 7.49, 2.68], [7.618, 8.872, 3.012], [8.853, 7.289, 0.075], [9.35, 4.426, 9.15], [5.489, 6.069, 0.256], [1.18, 3.139, 4.795], [12.994, 12.134, 6.554], [1.952, 14.126, 5.865], [9.934, 10.517, 8.364], [6.25, 5.02, 7.364], [5.105, 0.207, 13.629], [8.215, 12.521, 2.878], [4.82, 12.955, 3.458], [2.462, 11.694, 8.639], [13.773, 2.956, 1.405], [7.042, 1.55, 2.642], [6.795, 5.378, 3.525]], "Si": [[11.743, 3.525, 0.474], [12.109, 14.204, 6.103], [8.531, 4.754, 7.062], [11.872, 14.049, 11.449], [1.066, 0.283, 10.91], [9.558, 8.711, 1.697], [0.173, 5.14, 5.287], [13.242, 2.537, 5.264], [0.161, 1.321, 14.163], [10.975, 1.74, 13.415], [2.294, 7.777, 4.699], [2.956, 13.76, 7.862], [13.466, 8.185, 10.889], [10.521, 6.073, 1.039], [10.772, 11.689, 6.634], [8.255, 10.673, 4.205]]}}, "structure_relaxed_by_dft": {"cubic_cell_side_angstrom": 14.24, "positions_angstrom": {"Ge": [[6.344, 0.173, 4.803], [6.892, 4.329, 9.685], [6.869, 3.343, 4.475], [10.7, 12.238, 2.586], [3.42, 5.749, 1.287], [3.355, 10.452, 6.821], [5.325, 4.267, 13.231], [3.008, 12.197, 4.945], [7.796, 11.806, 7.865], [6.648, 7.853, 5.811], [2.163, 10.175, 2.084], [5.18, 8.852, 7.83], [3.203, 13.382, 14.187], [8.536, 13.827, 12.084], [6.061, 13.919, 9.734], [4.176, 4.878, 3.501], [4.618, 6.899, 10.997], [8.226, 0.887, 9.981], [4.044, 2.242, 3.25], [13.841, 10.368, 13.161]], "Sb": [[6.773, 12.144, 13.282], [5.97, 2.123, 11.036], [5.055, 11.736, 10.978], [1.894, 7.019, 13.599], [4.375, 8.446, 13.148], [12.667, 6.035, 8.504]], "Se": [[6.608, 10.154, 9.478], [3.49, 7.674, 9.061], [8.947, 7.143, 6.505], [1.169, 9.427, 11.406], [6.855, 10.518, 5.716], [6.936, 6.409, 10.911], [10.054, 4.02, 1.827], [3.519, 6.023, 5.564], [3.546, 3.427, 0.564], [3.734, 11.15, 0.565], [2.391, 1.175, 9.32], [3.447, 4.962, 11.698], [3.715, 8.768, 3.24], [10.495, 10.659, 0.643], [5.078, 2.301, 5.698], [9.054, 0.88, 14.128], [12.084, 5.427, 13.553], [12.13, 8.743, 12.443], [1.711, 0.291, 1.401], [1.465, 9.023, 6.362], [12.235, 4.551, 4.977], [10.471, 12.344, 11.605], [11.327, 1.853, 11.203], [8.927, 3.329, 5.634], [14.026, 5.906, 10.717], [12.647, 14.093, 13.863], [12.932, 1.665, 7.322], [0.443, 6.799, 3.696], [13.641, 13.341, 10.09], [5.118, 13.629, 7.529], [0.722, 5.549, 7.433], [0.555, 8.825, 0.939], [1.987, 12.781, 12.219], [12.8, 8.621, 8.754], [12.583, 0.783, 3.946], [0.9, 2.198, 12.237], [10.506, 10.4, 4.491], [9.884, 13.796, 6.27], [1.081, 11.603, 3.569], [11.157, 7.491, 2.554], [7.635, 8.985, 2.62], [8.972, 7.285, 14.049], [9.245, 4.341, 9.084], [5.55, 6.609, 0.362], [1.203, 3.147, 4.779], [12.994, 12.129, 6.491], [1.897, 14.088, 5.953], [9.902, 10.495, 8.138], [6.085, 5.035, 7.513], [5.354, 0.102, 13.787], [8.237, 12.691, 2.871], [4.644, 13.069, 3.491], [2.275, 11.58, 8.718], [13.8, 2.941, 1.42], [6.569, 1.787, 2.678], [6.539, 5.485, 3.557]], "Si": [[11.784, 3.488, 0.443], [12.128, 14.204, 6.04], [8.329, 5.042, 7.093], [12.013, 13.936, 11.505], [1.186, 0.285, 11.016], [9.595, 8.76, 1.444], [0.194, 5.156, 5.268], [13.289, 2.534, 5.226], [0.26, 1.317, 14.233], [11.046, 1.63, 13.466], [2.289, 7.714, 4.712], [2.863, 13.63, 7.948], [13.608, 8.163, 10.835], [10.552, 6.067, 0.895], [10.759, 11.69, 6.479], [8.247, 10.733, 3.944]]}}, "run_times": ["melt and quench on a learned NEP in LAMMPS, and an anneal on PET-MAD-S 1.6, 6 runs (98 to 102 atoms): 782 to 942 s each on 4 vCPUs (AMD EPYC, Intel Xeon).", "r²SCAN+rVV10 relaxation in VASP, 6 runs (98 to 102 atoms): 578 to 3,974 s each on 16 vCPUs (AMD EPYC).", "r²SCAN response to a field in VASP, 3 runs (98 to 102 atoms): 1,705 to 3,744 s each on 16 vCPUs (AMD EPYC).", "r²SCAN+rVV10 force constants in VASP, 3 runs (98 to 102 atoms): 400 to 627 s each on 16 vCPUs (AMD EPYC, Intel Xeon).", "r²SCAN+rVV10 elastic constants in VASP, 6 runs (98 to 102 atoms): 632 to 1,407 s each on 16 vCPUs (AMD EPYC, Intel Xeon).", "HSE06 levels in VASP, 4 runs (98 to 102 atoms): 163 to 560 s each on 16 vCPUs (AMD EPYC, Intel Xeon).", "r²SCAN optical spectrum in VASP, 4 runs (98 to 102 atoms): 405 to 842 s each on 16 vCPUs (AMD EPYC, Intel Xeon).", "r²SCAN response to a field in VASP, with no result: 181 s on 16 vCPUs (AMD EPYC)."]}